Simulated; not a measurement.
{"formula": "LiEu2", "space_group": "I4/mmm", "property": "Bader charges", "method": {"name": "r²SCAN, with Bader's analysis of the density", "program": "our DFT code", "known_error": "In our tests on over 100 crystals, our DFT code's and VASP's mean charges of an element differed by 0.01 e in the median, and by about 0.3 e at most, in perchlorates, where our DFT code's match a calculation with all the electrons."}, "notes": ["A Bader charge is not an oxidation state: in a salt it's usually smaller, and in an alloy it also counts how the atoms share the space.", "Our own script averages the atoms' charges, and gives any maximum of the density on a bond between two like atoms of a non-metal or metalloid to those atoms.", "Electrons between the atoms, as in an electride, count as an atom's unless the density has a maximum there.", "The remaining notes are on the crystal's structure and ground state.", "r²SCAN puts Eu's filled 4f levels too high, which narrows the gap of a compound of divalent Eu or closes it, and its volume can be 5% too small.", "r²SCAN can choose the wrong magnetic order in a metal."], "caution": "Some of these results are doubtful; see the notes after them.", "structure": {"cell": {"a": 4.026, "c": 13.273}, "sites": [["Li", "2a", 0, 0, 0], ["Eu", "4e", 0, 0, 0.3428]], "relaxed_in": "r²SCAN", "starting_structure": "a calculated one from the Alexandria database"}, "values": {"mean_charges_e": {"Li": null, "Eu": -0.24}, "mean_basin_volumes_Å3": {"Li": 5.0, "Eu": 48.1}, "electrons_outside_the_atoms_per_formula_unit": null}, "ground_state": {"method": "r²SCAN", "program": "our DFT code", "energy_above_hull_meV_per_atom": 9, "magnetic_order": "antiferromagnetic"}, "notes_on_the_results": {"notes": ["The density has maxima away from the nuclei, whose 0.35 electrons per formula unit belong to no atom.", "Some are so faint that a small change of the density could remove them. Li has +0.82 e with them and about +0.53 without, so its charge is not settled.", "The basins leave out 6% of the cell, where the density is under 0.001 electrons per bohr³ or belongs to no atom."]}, "run_times": {"this_property": ["Our DFT code, r²SCAN single point with Bader charges (6 atoms, 432 k-points, spin-polarised): 42 s on 4 vCPUs (Intel Xeon)."]}}